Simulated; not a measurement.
{"formula": "Tl5I2Br3", "space_group": "C2/m", "property": "relaxed structure and formation energy", "method": {"name": "r²SCAN+rVV10", "program": "our DFT code"}, "notes": ["A learned potential took the relaxation's first steps, and DFT finished it. No distortion of lower symmetry was looked for, except any that an order of spins or orbitals brings, so the crystal may be unstable against one.", "The values with spin–orbit coupling rest on a further run, with no atom moved. All the others leave it out. In our tests on six compounds, our DFT code and VASP differed by 0.01 eV per atom on average in the coupling's effect on the formation energy.", "The hull is built from a list of measured and predicted phases of these elements, in the same method. Most of those were relaxed by a learned potential and then loosely by DFT, which in a few left the potential's cell as it was.", "Without spin–orbit coupling, which lowers free atoms of Tl, Pb, Bi and Po, the cohesive energy is too high.", "A label such as Tl1 counts that element's sites, in the structure's order.", "The formation energy is relative to hcp Tl, solid I₂ and solid Br₂.", "Our list of phases has no other structure of this formula, so none was compared.", "Without spin–orbit coupling, the gap in r²SCAN+rVV10 of a halide of Tl or Pb is typically about 10% too narrow.", "With spin–orbit coupling a gap in r²SCAN+rVV10 is usually too narrow, so it needn't be nearer the real one than the gap without."], "values": {"formation_energy_eV_per_atom": -0.821, "energy_above_hull_meV_per_atom": 41, "cohesive_energy_eV_per_atom": 2.73, "band_gap_eV": 2.26, "gap_is_direct": true, "least_direct_gap_eV": 2.26, "density_g_per_cm3": 6.57, "volume_Å3_per_atom": 38.29, "magnetic_order": "none", "formation_energy_with_spin_orbit_eV_per_atom": -0.738, "band_gap_with_spin_orbit_eV": 2.01, "least_direct_gap_with_spin_orbit_eV": 2.01, "dimensions_of_bonding": 3, "is_polar": false, "nearest_neighbours_Å": {"Tl–Br": 3.17, "Tl–I": 3.5}, "neighbours": {"Tl1": "2 Br at 3.23 Å and 4 I at 3.52 Å [TlBr₂I₄ octahedron, angles 82 to 98°]", "Tl2": "3 Br (1 at 3.20 and 2 at 3.29 Å) and 3 I (2 at 3.50 and 1 at 3.66 Å) [TlBr₃I₃ octahedron, angles 82 to 100°]", "Tl3": "4 Br (2 at 3.17, 1 at 3.26 and 1 at 3.27 Å) and 2 I at 3.65 Å [TlBr₄I₂ octahedron, angles 79 to 101°]", "I": "7 Tl at 3.50 to 3.66 Å", "Br1": "6 Tl (2 at 3.27 and 4 at 3.29 Å)", "Br2": "5 Tl at 3.17 to 3.26 Å"}, "lowest_mixture_of_other_formulas": [{"formula": "TlBr", "space_group": "Pm-3m", "share_of_atoms": 0.6, "formation_energy_eV_per_atom": -0.954, "structure_is_from": "the Materials Project"}, {"formula": "TlI", "space_group": "Cmcm", "share_of_atoms": 0.4, "formation_energy_eV_per_atom": -0.724, "structure_is_from": "the Materials Project"}], "energy_above_that_mixture_meV_per_atom": 41}, "structure": {"cell": {"a": 17.116, "b": 4.635, "c": 11.994, "beta": 126.41}, "sites": [["Tl", "2a", 0, 0, 0], ["Tl", "4i", 0.0963, 0, 0.4216], ["Tl", "4i", 0.2878, 0, 0.1976], ["I", "4i", 0.3458, 0, 0.7376], ["Br", "2d", 0, 0.5, 0.5], ["Br", "4i", 0.1166, 0, 0.8651]], "relaxed_in": "r²SCAN+rVV10", "before_relaxation": {"source": "a calculated one from the Alexandria database", "space_group": "C2/m", "cell": {"a": 17.37, "b": 4.758, "c": 12.393, "beta": 126.27}, "sites": [["Tl", "2a", 0, 0, 0], ["Tl", "4i", 0.0932, 0, 0.4115], ["Tl", "4i", 0.2921, 0, 0.1974], ["I", "4i", 0.3421, 0, 0.738], ["Br", "2d", 0, 0.5, 0.5], ["Br", "4i", 0.1169, 0, 0.8693]]}}, "notes_on_the_results": {"notes": ["Through its 4 I and 2 Br, Tl1 shares faces with 4 Tl, edges with 2 Tl, and corners with 16 Tl (Tl–Br/I–Tl 117 to 136°). Through its 3 I and 3 Br, Tl2 shares a face with 1 Tl, edges with 10 Tl, and corners with 9 Tl (Tl–I/Br–Tl 128 to 180°). Through its 2 I and 4 Br, Tl3 shares a face with 1 Tl, edges with 9 Tl, and corners with 8 Tl (Tl–Br/I–Tl 117 to 180°).", "The relaxed crystal is itself among the listed phases, one from Alexandria.", "No moments survive from a start with parallel spins.", "The band gap is direct, at the zone-boundary point k = (0, 0, 0.5). The valence bands are as high at the zone-boundary point k = (1, 0, −0.5), to within 0.01 eV. Here k is in the reciprocal axes of the conventional cell."], "on_the_method": {"known_error": "On compounds with a large volume per atom in our tests, it missed measured formation enthalpies by 0.06 eV per atom and volumes by 1.7% on average. Its competing phases and elements may have used any of our builds. Put on one zero, their energies agreed within 0.13 meV per atom in nine of ten, but about one magnetic run in fifty ended in another state."}}, "run_times": {"relaxation_and_ground_state": ["The learned potential PET-MAD, first guess at the structure, which DFT may not use (10 atoms): 13 s on 4 vCPUs (AMD EPYC).", "Our DFT code, r²SCAN+rVV10 single point, 2 runs (10 atoms, 24 k-points): 10 s and 26 s (spin-polarised) on 4 vCPUs (Intel Xeon).", "Our DFT code, r²SCAN+rVV10 relaxation, 2 runs (10 atoms): 10 s (24 k-points, 7 steps) and 14 s (120 k-points, 2 steps) on 16 vCPUs (Intel Xeon).", "Our DFT code, r²SCAN+rVV10 single point with band energies (10 atoms, 24 k-points, bands at 76 k-points): 17 s on 16 vCPUs (Intel Xeon).", "Our DFT code, r²SCAN+rVV10 single point with band energies, 2 runs (10 atoms, 24 k-points): 16 s (bands at 11 k-points) and 21 s (bands at 22 k-points) on 4 vCPUs (Intel Xeon).", "Our DFT code, r²SCAN+rVV10+SOC single point with band energies, 2 runs (10 atoms, 24 k-points): 14 s (bands at 9 k-points) and 23 s (with a search for the band edges over many further k-points) on 16 vCPUs.", "Together these used 27 vCPU-minutes."]}}